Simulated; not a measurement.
{"formula": "V12MnGa3", "space_group": "Pmmm", "property": "electric field gradients and quadrupole couplings", "method": {"name": "r²SCAN", "program": "dft", "known_error": "In our tests on 74 crystals, none a known magnet or with a U, 83 quadrupole couplings lay typically 10% from the measured ones, but small ones can be far off, and in four salts with nearly degenerate d orbitals Fe's Mössbauer splittings were mostly 1.6 to 3 times too large."}, "notes": ["The gradients are for atoms at rest. Vzz is the tensor's principal value of largest size. A coupling is the size of eQVzz/h, for the isotope's tabulated quadrupole moment Q (Stone, IAEA, INDC(NDS)-0833, 2021). A site's number counts its element's sites in the structure's order.", "The gradients are those of the magnetic state, whose order, uneven filling of the orbitals or slight distortion can give a site a gradient or an asymmetry that the structure's symmetry forbids. Where it makes a site's atoms differ, the largest is given. An NQR line leaves out the hyperfine field of that order, which would split it.", "The remaining notes are on the crystal's structure and ground state.", "r²SCAN can give a metal moments that are too large, or that the real one lacks, and can choose the wrong order."], "caution": "Some of these results are doubtful; see the notes after them.", "values": {"sites": {"V1": {"Vzz_1e21_V_per_m2": -2.94, "asymmetry": 0.86, "isotope": "51V", "quadrupole_coupling_size_MHz": 3.7, "highest_NQR_line_MHz": 0.73}, "V2": {"Vzz_1e21_V_per_m2": 3.82, "asymmetry": 0.18, "isotope": "51V", "quadrupole_coupling_size_MHz": 4.8, "highest_NQR_line_MHz": 1.02}, "V3": {"Vzz_1e21_V_per_m2": 4.72, "asymmetry": 0.79, "isotope": "51V", "quadrupole_coupling_size_MHz": 5.94, "highest_NQR_line_MHz": 1.19}, "V4": {"Vzz_1e21_V_per_m2": 1.65, "asymmetry": 0.04, "isotope": "51V", "quadrupole_coupling_size_MHz": 2.07, "highest_NQR_line_MHz": 0.443}, "V5": {"Vzz_1e21_V_per_m2": 3.11, "asymmetry": 0.54, "isotope": "51V", "quadrupole_coupling_size_MHz": 3.91, "highest_NQR_line_MHz": 0.813}, "Mn": {"Vzz_1e21_V_per_m2": 0.55, "asymmetry": 0.64, "isotope": "55Mn", "quadrupole_coupling_size_MHz": 4.36, "highest_NQR_line_MHz": 1.22}, "Ga1": {"Vzz_1e21_V_per_m2": 0.51, "asymmetry": 0.97, "isotope": "69Ga", "quadrupole_coupling_size_MHz": 2.11, "highest_NQR_line_MHz": 1.21}, "Ga2": {"Vzz_1e21_V_per_m2": 0.12, "asymmetry": 0.62, "Vzz_axis": "along b", "isotope": "69Ga", "quadrupole_coupling_size_MHz": 0.489, "highest_NQR_line_MHz": 0.26}}}, "structure": {"cell": {"a": 4.726, "b": 4.755, "c": 9.474}, "sites": [["V", "2i", 0.2565, 0, 0], ["V", "2j", 0.251, 0, 0.5], ["V", "2r", 0, 0.5, 0.1195], ["V", "2r", 0, 0.5, 0.3728], ["V", "4v", 0.5, 0.2569, 0.2457], ["Mn", "1f", 0.5, 0.5, 0], ["Ga", "1h", 0.5, 0.5, 0.5], ["Ga", "2q", 0, 0, 0.2498]], "relaxed_in": "r²SCAN", "starting_structure": "a calculated one from the Alexandria database"}, "ground_state": {"method": "r²SCAN", "program": "dft", "energy_above_hull_meV_per_atom": 32, "magnetic_order": "ferrimagnetic"}, "notes_on_the_results": {"notes": ["By Löwdin's projections, Ga1's p orbital along the axis of Vzz holds 0.98 electrons, and the two across it 0.98 each on average; Ga2's p orbital along the axis of Vzz holds 0.98 electrons, and the two across it 0.98 each on average. These counts move charge from anions to cations, so they compare only between sites with like neighbours, and to about 0.03 electron. In our tests an imbalance of under 0.2 electron followed the gradient poorly.", "At V1, V2, V3, V4, V5 and Mn, a coarser mesh of k-points may change the gradient by up to a quarter, or by 0.04 × 10²¹ V/m² where it is small.", "Where the asymmetry is near 1, Vzz's sign and axis say little."]}, "run_times": {"this_property": ["r²SCAN single point with electric field gradients, 2 runs (16 atoms, spin-polarised): 67 s (448 k-points) and 2.0 min (900 k-points) on 16 vCPUs (AMD EPYC).", "r²SCAN single point (16 atoms, 448 k-points, spin-polarised): 92 s on 16 vCPUs (AMD EPYC).", "Together these used 75 vCPU-minutes."]}}